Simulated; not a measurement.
{"fragment": "SiH3SiHSiH3", "formula": "Si3H7", "covered_by": "PF3*, 2 in the cell, or 1.8 a nm²", "face": "CoSi₂(111)", "about": "Part of a network of reactions for the thermal atomic layer deposition of CoSi2 on itself. The slab was cut from the crystal at rev-vdW-DF2's lattice (a = 5.349 Å), and is 10.7 Å thick, with its lowest 50% of atoms held and Si outermost. In rev-vdW-DF2 it had the lowest surface energy of 18 endings of 9 low-index faces that aren't polar, each in its smallest cell, at chemical potentials midway between those of the film's equilibria with its two neighbouring solids. In rev-vdW-DF2's tests of this slab with Cl, CO and an adatom, a finer k-mesh than the energies' moved an energy of adsorption by up to 0.02 eV (1.6%), a wider cell (where the site was the same) by 0.01 eV (1.2%), and more held layers by 0.09 eV (7.5%), where the percentages are of those energies' mean size.", "method": "Plane-wave PAW DFT in our DFT code. rev-vdW-DF2 made the structures and vibrations, from starts that learned potentials proposed, and r²SCAN+rVV10, optB88-vdW and RPBE are single points on those structures. optB88-vdW is close kin to rev-vdW-DF2, so their agreement shows little. RPBE has no dispersion, so it binds large fragments too weakly, to the slab and to each other. A star marks what is adsorbed. Energies are electronic, with no zero-point energy unless they say so. PET-MAD ran with D3 dispersion. The slab is Co36Si72, with its lowest 54 atoms held, in a cell of 1.12 nm² by 27.5 Å, with a dipole correction. Its k-mesh is 2×2 shifted for structures and 3×3 shifted for energies, which are extrapolated from a Gaussian smearing of 0.2 eV. Each energy had a search for lower electronic states. rev-vdW-DF2's also tested for a magnet, and the other methods have spin only where it found one. In a bond or a structure the slab's atoms are marked (s) and the layer's (l), and z is from the slab's highest atom under the layer alone. Atoms count as bonded within 1.22 times the sum of their covalent radii plus 0.1 Å, and hollows of different stacking aren't told apart. Wavenumbers are with the slab held still, so by the reduced mass the stretch of a bond to one of its atoms is too low, by up to about half where that atom is much the lighter. The layer is held still too, so the stretch of a heavy atom's bond to one of its light atoms can be several times too low. The layer's copies are spectators, and whatever the equation names is added to them. Every structure has that same count, which stay whole on the slab but are arranged anew, and its energy is taken against the layer alone, as its own search arranged it, which needn't be the lowest way. What is added can squeeze the spectators into the rest of a small cell, which can cost more than on a wide face at this coverage. Only a metal atom that is added, bare or in a complex, may bond to spectators, and not if one of its ligands is their like. Any other bond to one counts as another species, and so as another step. Whether such a layer would form, or last at a process's temperature, isn't tested here.", "the_layer_alone_in_rev-vdW-DF2": {"copies_by_their_bonds": {"P to 1 Co": 2}}, "known_errors": ["Against 9 binding energies of H, O and small molecules on Ru, Rh and Ir, derived from measurements, the mean absolute error was 0.33 eV (29% of the mean size) in rev-vdW-DF2, 0.49 (43%) in r²SCAN+rVV10, 0.33 (29%) in optB88-vdW and 0.29 (25%) in RPBE. In rev-vdW-DF2, all of them were too strong. RPBE's error is mostly that of NH₃ and two alkanes, which it binds too weakly or not at all. In rev-vdW-DF2, 7 differences between them of over 0.2 eV (0.61 on average) were 25% off, and 100% had the right sign. So rev-vdW-DF2 missed our pass mark (0.2 eV and 25%, with differences under 50% off and 85% right in sign). Trends between faces are barely tested. No measured case had a halogen, a precursor or a large ligand, or was on Mo or a compound.", "That check is of clean faces. Among spectators only two values were checked, water's binding among O on Ru and CO's barrier to burning among O on Rh (with 0.44 of a layer, against the measured 0.5), and the mean absolute error was 0.18 eV (20% of the mean size) in rev-vdW-DF2, 0.33 (37%) in r²SCAN+rVV10, 0.18 (21%) in optB88-vdW and 0.27 (30%) in RPBE. These are too few for a pass.", "A lower arrangement may exist. A fragment that is no step's reactant has seldom had such a start.", "Of 161 random states and tops on covered faces, a search twice as long from another seed found one lower by over 0.1 eV for 29 (18%), by 1.12 eV at most, and only a higher one for 25. It found one for 1 of the 2 that had none.", "In 14 random cases with no spin in the narrower cells, VASP's r²SCAN+rVV10 gave the saddles' heights over their two ends within 0.008 eV of this program's on average (1.0% of their mean size), and 0.04 eV at worst."], "search": "The learned potential PET-MAD relaxed 65 starts, and then 32 changes to the lowest. One more had DFT's state on the clean face, held while the spectators settled. Some were set aside, as it broke up (16 starts). Another learned potential relaxed the lowest again. DFT relaxed 3 of the proposed structures.", "reaction": "3 SiH4(g) → SiH3SiHSiH3* + 2.5 H2(g)", "its_energy_eV": {"covered": {"rev-vdW-DF2": -1.1, "r²SCAN+rVV10": -1.22, "optB88-vdW": -1.04, "RPBE": 0.02, "range": "1.24 eV, 147% of their mean size (0.18 eV without RPBE)", "signs": "too near zero to tell"}, "clean": {"rev-vdW-DF2": -1.52, "r²SCAN+rVV10": -1.9, "optB88-vdW": -1.25, "RPBE": -0.5}}, "rise_from_the_clean_face_eV": {"rev-vdW-DF2": 0.42, "r²SCAN+rVV10": 0.68, "optB88-vdW": 0.21, "RPBE": 0.52, "range": "0.47 eV, 103% of their mean size (0.47 eV without RPBE)", "signs": "agree"}, "in_rev-vdW-DF2": {"bonded": "Si to 1 Co and 2 Si", "bonded_on_the_clean_face": "Si to 1 Co and 1 Si (×2); H to 1 Co and 1 Si", "bonds_to_the_slab_Å": {"Si5–Co(s)": [2.38], "Si5–Si(s)": [2.76, 2.88]}, "own_bonds_Å": {"Si1–H2": 1.5, "Si1–H3": 1.49, "Si1–H4": 1.5, "Si1–Si5": 2.39, "Si5–H6": 1.51, "Si5–Si7": 2.38, "Si7–H8": 1.5, "Si7–H9": 1.5, "Si7–H10": 1.5}, "bader_charge_e": 0.06, "bader_charges_e": {"Si1": 1.93, "Si5": 0.65, "Si7": 1.94}, "work_function_eV": {"the_layer_alone": 5.28, "with_it": 5.16}, "wavenumbers_cm-1": "49 53 66 108 116 123 144 159 202 377 388 410 458 474 513 635 687 806 826 883 895 899 908 2019 2123 2125 2138 2145 2151 2186", "to_the_nearest_spectators_Å": ["H3–F(l) 2.54", "Si1–F(l) 3.98"], "structure_Å": "Si1 0.00 0.00 3.08; H2 -0.88 -1.12 2.63; H3 1.42 -0.45 3.05; H4 -0.36 0.35 4.49; Si5 -0.46 1.97 1.82; H6 0.64 2.90 2.29; Si7 -2.34 2.59 3.13; H8 -1.80 3.04 4.45; H9 -3.16 3.70 2.55; H10 -3.21 1.40 3.34; Co(s) -0.66 1.95 -0.55; Si(s) 1.26 0.83 -0.02; Si(s) -0.66 4.17 -0.03; F(l) 3.92 -0.63 2.61; F(l) 0.52 -3.91 2.59"}, "doubts": ["Some of these results are doubtful; see the notes after them."], "notes_on_the_results": {"doubts": ["In rev-vdW-DF2 1 of 3 starts of SiH3SiHSiH3* didn't stay as they were. The lowest of those became SiH3SiHSiH2* + H*, 0.13 eV below the given state, which may be short-lived.", "SiH3SiHSiH3* on the clean face is 0.40 eV higher in rev-vdW-DF2 in the lowest pose found with no bond past the usual limit.", "In rev-vdW-DF2 1 of 6 starts of SiH3SiHSiH3* on the clean face didn't stay as they were. The lowest of those became SiH3SiHSiH2* + H*, 0.01 eV below the given state, which may be short-lived."]}, "run_times": ["a search for a fragment's layers with the learned potential PET-MAD (144 atoms): 6,274 s on 16 vCPUs (AMD EPYC).", "anneals by molecular dynamics, and relaxations with a learned potential, and not DFT (116 atoms): 152 s on one shared H100.", "relaxations with a learned potential, and not DFT, 2 runs (116 to 126 atoms): 1 to 2 s each on one shared H100.", "rev-vdW-DF2 relaxation of a slab in our DFT code, 6 runs (116 to 126 atoms): 50 to 143 s each on 16 vCPUs (AMD EPYC, Intel Xeon).", "rev-vdW-DF2 single point on a slab in our DFT code, with a search for lower electronic states, 4 runs (116 to 126 atoms): 21 to 571 s each on 16 vCPUs (AMD EPYC, Intel Xeon).", "a search for a fragment's poses with the learned potential PET-MAD (118 atoms): 792 s on 16 vCPUs (AMD EPYC).", "a search for a fragment's poses among spectators with the learned potential PET-MAD (126 atoms): 750 s on 16 vCPUs (Intel Xeon).", "a search for spectators' places around a held fragment with the learned potential PET-MAD (126 atoms): 338 s on 16 vCPUs (Intel Xeon).", "r²SCAN+rVV10 single point on a slab in our DFT code, with a search for lower electronic states, 2 runs (116 to 126 atoms): 209 to 551 s each on 16 vCPUs (AMD EPYC, Intel Xeon).", "optB88-vdW single point on a slab in our DFT code, with a search for lower electronic states, 2 runs (116 to 126 atoms): 91 to 100 s each on 16 vCPUs (AMD EPYC, Intel Xeon).", "RPBE single point on a slab in our DFT code, with a search for lower electronic states, 2 runs (116 to 126 atoms): 58 to 105 s each on 16 vCPUs (AMD EPYC, Intel Xeon).", "rev-vdW-DF2 force constants of an adsorbate by finite differences in our DFT code, 2 runs (126 atoms): 684 to 1,019 s each on 16 vCPUs (Intel Xeon)."]}